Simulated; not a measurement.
{"compound": "Cr(CO)6", "formula": "C6CrO6", "g_per_mol": 220.1, "ligands_with_charges_guessed_from_their_bond_lengths": {"CO": "[C-]#[O+], bound by 1 C"}, "crystal": "The start is a measured structure (at 11 K, Figgis and Sobolev, 2004, doi:10.1107/S1600536804016174; COD 2204095). As it's used here, it's in Pnma and is made of molecules, with 4 C6CrO6 in a primitive cell.", "method": "Plane-wave PAW DFT in VASP 6.6.1, at 520 eV, without spin–orbit coupling. rev-vdW-DF2 relaxed the crystal, with its cell and in its starting symmetry unless a mode at Γ proved clearly unstable, and the free molecule. r²SCAN-D4, r²SCAN+rVV10 and, in all but the dearest crystals, PBE0-D4 are single points on those structures. The compound is taken to stay this crystal and to evaporate whole: melting, other crystal forms, the loss of a ligand and decomposition weren't calculated, so a value doesn't show that it can be sublimed. Each molecule is in a cube that keeps it over 9 Å from its images, with a dipole correction. The crystal's k-mesh is 3×2×2 for its energies, in a primitive cell of 6.2×10.9×11.5 Å. PBE0's exact exchange is cut off at 7 Å in both phases. No larger or smaller molecule was tried in the vapour. Every method shares rev-vdW-DF2's harmonic vibrations. The crystal has no thermal expansion or disorder, which overstates the entropy of sublimation and the pressure. The gas is ideal, with one conformer and any mirror image. Above its melting point the real pressure is the liquid's, which is lower. The vibrations come from finite differences, of 0.015 Å in the gas and 0.015 Å in the crystal, in a cell of 104 atoms at one k-point, with Phonopy and no dipole–dipole correction. Imaginary modes count as real, and none as under 8 cm⁻¹.", "known_errors": ["In a check against measurements, rev-vdW-DF2 met our marks for enthalpies and temperatures, but missed our mark for changes between like compounds. They're mostly halides, carbonyls, cyclopentadienyls and β-diketonates, with no amide or alkoxide. Some vibrations, single points and gases' shapes were redone after its first scores.", "On 69 measured crystals the enthalpy's mean error was 13% in rev-vdW-DF2, 13% in r²SCAN-D4, 19% in r²SCAN+rVV10 and 11% in PBE0-D4, with biases of +8%, +3%, +17% and +3%. Part of that is the measurements', as two of one compound differ by 13% on average, in the 39 that have several. In rev-vdW-DF2 the change between 92 like pairs was off by 14 kJ/mol (81% of its mean size), with the right sign in 40 of the 53 changes of 10 kJ/mol or more.", "On 29, the kelvins at which a measured pressure is reached were off by 8%, 12%, 8% and 12%, in that order of methods, and the pressures by a mean 1.0, 1.6, 1.0 and 1.7 powers of ten. For the 16 metal-organics, hypothetical packings included, log10 of the calculated pressure over the measured one averaged +1.2, +1.9, +0.1 and +2.4, and 9 M(acac)3's entropies of sublimation were 12 to 20% too high, which r²SCAN+rVV10's high enthalpies offset.", "Hypothetical packings were off by 24% in 25 enthalpies and 15% in 6 temperatures, in rev-vdW-DF2. The worst temperature, ZrBr4's, was off by -44%.", "A second DFT program, our DFT code, repeated 44 early crystals' static energies on the same structures. It differed by a mean 1.5% in r²SCAN+rVV10, but was always lower in rev-vdW-DF2: by 4 to 7% for compounds with carbon, and by up to 18% for halides.", "In small crystals, 680 eV (six tested) or finer grids (five) moved the static energies by 0.6% at most. Another 3 Å on the least vacuum and the mesh's least repeat (eleven) moved them by up to 0.3%, or 2% in SbI3. A larger cell for the vibrations moved six crystals' entropies by up to 1.6%, and their lowest optical modes by up to 7%, but in 39 whose first cell had forces of over 0.04 eV/Å it moved the entropy by up to 6%, and in 17 of those a low mode by 10 to 58%. ", "For a random 30 early molecules of over 35 atoms, a longer search of the gas's shapes, from another seed, gained at most 0.6 kJ/mol (0.3% of the static energy). "], "spin": {"net_unpaired_electrons": "0", "about": "No other spin of the crystal's own molecule was calculated."}, "sublimation": [{"change": "Cr(CO)6, crystal → Cr(CO)6, gas", "static_energy_kJ_per_mol": {"rev-vdW-DF2": 71.6, "r²SCAN-D4": 76.2, "r²SCAN+rVV10": 84.4, "PBE0-D4": 74.7, "range": "12.8 kJ/mol, 17% of their mean size"}, "enthalpy_at_298_K_kJ_per_mol": {"rev-vdW-DF2": 66.8, "r²SCAN-D4": 71.4, "r²SCAN+rVV10": 79.6, "PBE0-D4": 69.9, "range": "12.8 kJ/mol, 18% of their mean size"}, "entropy_at_298_K_and_1_bar_J_per_mol_K": 192, "zero_point_change_kJ_per_mol": -3.4}], "vapour_pressure_over_the_crystal": {"°C": [-50, 0, 25, 50], "log10_Pa": {"r²SCAN-D4": [-1.7, 1.4, 2.5, 3.5], "r²SCAN+rVV10": [-3.6, -0.2, 1.1, 2.2], "PBE0-D4": [-1.4, 1.7, 2.8, 3.7]}, "K_at_which_it_is_133_Pa_(1_Torr)": {"rev-vdW-DF2": 270, "r²SCAN-D4": 289, "r²SCAN+rVV10": 322, "PBE0-D4": 283, "range": "52 K, 18% of their mean size"}}, "parts_of_the_first_static_energy_kJ_per_mol": {"parting_the_rigid_molecules_in_rev-vdW-DF2": 71.8, "their_relaxing_in_the_gas_in_rev-vdW-DF2": -0.2, "the_D4_term_of_r²SCAN-D4": 42.3, "the_D4_term_of_PBE0-D4": 76.6}, "in_rev-vdW-DF2": {"mean_bonds_Å": {"measured": {"Cr–C": 1.917}, "relaxed_crystal": {"Cr–C": 1.895}, "gas": {"Cr–C": 1.897}}, "crystal": {"density_g_per_cm3": 1.871, "short_contacts_between_molecules_Å": {"O···C": 3.14, "C···C": 3.63, "O···O": 3.17, "Cr···O": 3.94}, "lowest_optical_modes_at_Γ_cm-1": "38 43 44 46 49 50 54 58 58 59 61 61", "space_group": "Pnma", "hall_symbol": "-P 2ac 2n", "cell_Å_and_degrees": [11.51, 10.933, 6.209, 90.0, 90.0, 90.0], "fractional_sites": "Cr 0.3716 0.7500 0.0602; O 0.2256 0.7500 0.4704; O 0.5314 0.9460 0.2470; O 0.5132 0.7500 0.6444; O 0.2173 0.9501 0.8701; C 0.2813 0.7500 0.3146; C 0.4701 0.8719 0.1771; C 0.4601 0.7500 0.8029; C 0.2750 0.8738 0.9424"}, "gas": {"Cr(CO)6": {"search": "The learned potential OrbMol-v2 relaxed 32 shaken starts, with any groups turned, and no other isomer tried. DFT relaxed the shape that it has in the crystal's start, and the potential's lowest. They ended within 0.3 kJ/mol.", "ligand_atoms_at_bonding_distance": "Cr has 6 C", "dipole_D": 0.0, "symmetry_within_0.3_Å": {"symmetry_number": 24}, "lowest_modes_cm-1": "55 55 55 84 84 84 91 91 91 361 361 361", "structure_Å": "Cr 0.000 0.000 0.000; O 1.270 1.658 2.228; O 2.123 -2.159 0.397; O -1.791 -1.384 2.050; O -1.270 -1.658 -2.228; O 1.791 1.384 -2.050; O -2.123 2.159 -0.397; C 0.788 1.030 1.384; C 1.318 -1.341 0.247; C -1.112 -0.860 1.273; C -0.788 -1.030 -1.384; C 1.112 0.860 -1.273; C -1.318 1.341 -0.247"}}}, "run_times": ["r²SCAN single point on a molecule, to choose its spin, in VASP (13 atoms): 177 s on 16 vCPUs (AMD EPYC).", "rev-vdW-DF2 relaxation of a crystal and its cell in VASP (52 atoms): 597 s on 16 vCPUs (Intel Xeon).", "rev-vdW-DF2 force constants of a crystal by finite differences in VASP (104 atoms): 3,484 s on 16 vCPUs (AMD EPYC).", "phonons and free energies from the force constants, in Phonopy (52 atoms): 2 s on 4 vCPUs (Intel Xeon).", "single points on a crystal, up to r²SCAN+rVV10, in VASP (52 atoms): 678 s on 16 vCPUs (AMD EPYC).", "single points on a crystal, up to PBE0, in VASP (52 atoms): 2,604 s on 32 vCPUs (AMD EPYC).", "rev-vdW-DF2 single point on a molecule in its crystal's shape, in VASP (13 atoms): 223 s on 16 vCPUs (AMD EPYC).", "a search of a molecule's shapes, with the learned potential OrbMol-v2 (13 atoms): 27 s on 8 vCPUs (AMD EPYC).", "rev-vdW-DF2 relaxation of a molecule in VASP, 2 runs (13 atoms): 581 to 925 s each on 16 vCPUs (AMD EPYC).", "rev-vdW-DF2 force constants of a molecule by finite differences in VASP (13 atoms): 611 s on 16 vCPUs (AMD EPYC).", "single points on a molecule, up to r²SCAN+rVV10, in VASP (13 atoms): 322 s on 16 vCPUs (AMD EPYC).", "single points on a molecule, up to PBE0, in VASP (13 atoms): 170 s on 16 vCPUs (AMD EPYC)."]}